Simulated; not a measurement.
{"conductor": "MoSi2 (C11b)", "boundary": "(102)[010] symmetric tilt boundary", "disorientation_deg": 79, "series": ["The resistance of grain boundaries in MoSi2 (C11b): symmetric tilt about [010]", "The resistance of grain boundaries in MoSi2 (C11b): twins by 180° about the boundary's normal", "The resistance of the (102)[010] symmetric tilt boundary in C11b conductors"], "method": "Landauer transmission at zero bias between two semi-infinite perfect crystals, from plane-wave PAW DFT in our DFT code, in r²SCAN, PBEsol and LAK (the meta-GGA of Lebeda, Aschebrock and Kümmel), all on one structure. The junction's potential comes from a slab of 166 atoms, with about 25 Å or more of each crystal, k-points that span 38 Å or more, a Gaussian smearing of 0.1 eV and no search for lower electronic states. The program then solved that slab again with Fermi–Dirac occupations at 300 K, on k-points that it chose for an error of 1% in the resistance (300 inequivalent ones in r²SCAN, where the table of runs counts the first run's). Each crystal's potential comes from a bulk run of its own. The plane waves fade out smoothly around 450 eV in r²SCAN, 300 eV in PBEsol and 570 eV in LAK. The conductance per area, G, is averaged over the electrons' energies at 300 K, with the atoms at rest, and is summed over 519 inequivalent k-points in r²SCAN, which the program refined. With G₁ and G₂ the perfect crystals' ballistic conductances, the specific resistance is 1/G − (1/G₁ + 1/G₂)/2, a formula that takes the arriving electrons' directions to be randomised. 1 fΩ m² is 10⁻¹⁵ Ω m².", "structure_found_by": "The clean boundary is flat, ordered and at 0 K. 3,785 trials on interatomic potentials, ranked by the learned potential PET-MAD, proposed its forms, at the crystal's own composition. r²SCAN relaxed the best in a periodic bicrystal, whose boundaries are about 13 Å apart, and this is the lowest that ended soundly, or the simplest that ties with it. It was then set between two perfect crystals at r²SCAN's lattice, which were held at the offset of that bicrystal's grains, and r²SCAN relaxed the 19 Å between them again, in a slab with about 7 Å or more of each.", "tests": "On 15 ordered grain boundaries in 11 conductors, 25 Å of each crystal in the slab changed the resistance by at most 0.5%. Relaxing a region about 10 Å thicker around each of those boundaries changed its resistance by at most 2%. As a second code, SIESTA with TBtrans repeated 200 of our smaller ordered boundaries in PBEsol, on the same structures and by the same formula. Of those, 95 had a guest, and 183 were drawn at random. It gave no result on 2 more. Our DFT code's whole resistance differed from SIESTA's by a median 1.3%, and by at most 20%.", "lab_check": "We found no usable measurement of the resistance of a boundary or fault in such a compound. On elemental metals' clean boundaries this method missed its lab check, as in earlier studies, since real polycrystals resisted up to several times as much.", "doubts": ["Some of these results are doubtful; see the notes after them."], "results": {"r²SCAN": {"specific_resistance_fOhm_m2": 13.7, "conductance_per_fOhm_m2": 0.04746, "perfect_crystal's_ballistic_conductance_per_fOhm_m2": 0.136, "percent_of_channels_reflected": 65.0, "program's_estimate_of_the_k_sum's_error_in_the_conductance_percent": 0.7}, "PBEsol": {"specific_resistance_fOhm_m2": 12.8, "conductance_per_fOhm_m2": 0.05159, "perfect_crystal's_ballistic_conductance_per_fOhm_m2": 0.152, "percent_of_channels_reflected": 66.1, "program's_estimate_of_the_k_sum's_error_in_the_conductance_percent": 0.7}, "LAK": {"specific_resistance_fOhm_m2": 14.9, "conductance_per_fOhm_m2": 0.04296, "perfect_crystal's_ballistic_conductance_per_fOhm_m2": 0.12, "percent_of_channels_reflected": 64.2, "program's_estimate_of_the_k_sum's_error_in_the_conductance_percent": 0.6}}, "range_across_methods_as_percent_of_their_mean": 15.4, "resistivity_that_one_such_boundary_across_a_line_every_10_nm_would_add_uOhm_cm": {"r²SCAN": 137, "PBEsol": 128, "LAK": 149}, "copper_calculated_likewise": {"boundary": "Σ5 (210)[001] symmetric tilt boundary", "specific_resistance_fOhm_m2": {"r²SCAN": 0.142, "PBEsol": 0.14, "LAK": 0.146}, "this_boundary's_over_that": {"r²SCAN": 96, "PBEsol": 91, "LAK": 100}}, "the_boundary": {"about": "In r²SCAN, for the clean boundary in the periodic bicrystal. A bond joins unlike atoms within 3.28 Å. An atom is disturbed if its neighbours lie, as a root mean square, over a tenth of the shortest bond from their places in either grain.", "lattice_constants_A": [3.202, 3.202, 7.818], "energy_J_m2": 2.026, "excess_volume_A3_per_A2": 0.41, "repeat's_area_A2": 32.4, "the_boundary's_plane_is": "no mirror or glide plane", "disturbed_atoms_per_nm2": 52.5, "net_bonds_missing_per_nm2": 18.5, "shortest_distances_A": {"bicrystal": {"Mo–Mo": 3.04, "Mo–Si": 2.46, "Si–Si": 2.24}, "bulk": {"Mo–Mo": 3.2, "Mo–Si": 2.6, "Si–Si": 2.58}}}, "its_electrons": {"method": "r²SCAN", "percent_reflected_at_0.15_eV_below_the_Fermi_level_at_it_and_0.15_eV_above": [57, 65, 71]}, "structure": {"repeat_in_the_plane_A": [[3.2018, 0.0, 0.0], [0.0, 10.1059, 0.0]], "lower_crystal": {"fills_the_heights_below_A": 3.442, "vectors_A": [[3.2018, 0.0, 0.0], [0.0, 10.1059, 0.0], [-1.6009, 4.0385, 1.2385]], "atoms_A": [["Mo", 0.0, 6.109, 4.892], ["Si", 0.0, 8.137, 6.553], ["Si", 0.0, 10.129, 8.184]]}, "atoms_between_A": [["Mo", 1.601, 2.072, 3.651], ["Si", 0.0, 0.063, 4.083], ["Si", 1.601, 8.13, 4.478], ["Mo", 0.0, 6.112, 4.883], ["Si", 1.601, 4.098, 5.32], ["Si", 0.0, 2.058, 5.726], ["Mo", 1.601, 0.062, 6.128], ["Si", 0.0, 8.163, 6.554], ["Si", 1.601, 6.113, 6.942], ["Mo", 0.0, 4.087, 7.357], ["Si", 1.601, 2.087, 7.837], ["Si", 0.0, 0.066, 8.252], ["Mo", 1.601, 8.179, 8.576], ["Si", 0.0, 6.11, 8.975], ["Si", 1.601, 4.099, 9.471], ["Mo", 0.0, 2.063, 9.835], ["Si", 1.601, 0.142, 10.419], ["Si", 0.0, 8.169, 10.618], ["Mo", 1.601, 6.217, 10.889], ["Si", 0.0, 4.915, 12.265], ["Si", 0.0, 2.367, 12.42], ["Si", 1.601, 8.073, 12.501], ["Mo", 0.0, 9.976, 12.534], ["Si", 1.601, 3.451, 13.672], ["Mo", 1.601, 6.005, 14.015], ["Si", 0.0, 8.03, 14.368], ["Si", 1.601, 0.045, 14.61], ["Mo", 0.0, 1.982, 15.18], ["Si", 1.601, 4.084, 15.82], ["Si", 0.0, 6.039, 16.005], ["Mo", 1.601, 8.056, 16.42], ["Si", 0.0, 10.063, 16.781], ["Si", 1.601, 1.966, 17.22], ["Mo", 0.0, 4.011, 17.732], ["Si", 1.601, 6.042, 18.114], ["Si", 0.0, 8.077, 18.471], ["Mo", 1.601, 10.074, 18.908], ["Si", 0.0, 1.97, 19.334], ["Si", 1.601, 4.023, 19.768], ["Mo", 0.0, 6.037, 20.167], ["Si", 1.601, 8.048, 20.571], ["Si", 0.0, 10.085, 20.96], ["Mo", 1.601, 1.989, 21.405], ["Si", 0.0, 4.002, 21.829]], "upper_crystal": {"fills_the_heights_above_A": 22.018, "vectors_A": [[-3.2018, 0.0, 0.0], [0.0, -10.1059, 0.0], [1.6009, -4.0385, 1.2385]], "atoms_A": [["Mo", 0.0, 3.997, 17.683], ["Si", 0.0, 1.969, 19.344], ["Si", 0.0, -0.023, 20.976]]}}, "notes_on_the_results": {"doubts": ["Few or none of the search's random starts led straight to this form, so a lower one may well exist.", "In r²SCAN, PBEsol and LAK: a crystal has few channels. ", "In the transmission's longer slab r²SCAN leaves a force of 0.11 eV/Å on a relaxed atom."]}, "run_times": ["r²SCAN relaxation between two leads, in our DFT code (78 atoms): 9 s on one H200.", "r²SCAN transmission in our DFT code (166 atoms): 442 s on one H100.", "PBEsol transmission in our DFT code (166 atoms): 268 s on one H200.", "LAK transmission in our DFT code (166 atoms): 2,827 s on one H100."]}